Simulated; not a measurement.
{"material": "amorphous Y₀.₇Pr₀.₃O₁.₅ on monolayer MoS₂", "family": "amorphous insulators on monolayer channels", "design": {"channel": "MoS2", "host": "Y", "guest": "Pr", "share": 0.3, "nitrogen": 0}, "what": "one periodic stack of amorphous Y₀.₇Pr₀.₃O₁.₅ and monolayer MoS₂, with two interfaces", "formula": "Mo12Pr12Y28H8O64S24", "method": "A stack is periodic, with one perfect trigonal prismatic sheet of 12 formula units between the two faces of a film of the insulator. The film was melted and quenched alone by the learned potential PET-MAD, with every mass set to 25 u, and four hydrogens on each face, which extra anions balance (two H₂O in an oxide). Restraints kept it within 21 Å, the anions apart, and each hydrogen on an anion near its face. That potential, with D3's dispersion, laid the sheet on the film and set the stack's height. Then r²SCAN+rVV10 relaxed its atoms for up to about eight steps at Γ, and r²SCAN at one other k-point lined up the sheet and the film's middle by the potentials at their atoms. The insulator's edges are medians over 6 cells of the glass alone, which PET-MAD quenched and r²SCAN relaxed. They are from PBE0 with 1/ε∞ of exact exchange, in one snapshot of PET-MAD's zero-point and 300 K vibrations. The sheet is cut from the 2H crystal, as r²SCAN+rVV10 relaxes that. Its edges are the free sheet's in HSE06, each moved as spin–orbit coupling moves r²SCAN's. The code is our DFT code, but for the crystal, the spin–orbit shifts and the glass's ε∞, which are VASP's.", "check_against_measurements": {"summary": "This method failed its check, against 20 barriers for holes by photoemission on MoS₂ and WS₂ of one or more layers. A change of insulator was 1.31 eV off (root mean square), where 0.5 was allowed and predicting no change gives 1.28. The values were 1.0 eV off, and the worst, one each of TiO₂ and ZnO, 2.5 eV. Three changes of channel on silica were 0.95 eV off, against 0.57. Six conduction edges by internal photoemission were from 0.4 eV too low to 1.4 eV too high. These figures are from before hydrogen was tethered to the anions in the melt. The channel's gap, which the barrier for electrons subtracts, is unchecked, as are the density, the permittivity and the bonds.", "properties": {}}, "known_limit": "Where our DFT code holds a lanthanide's 4f shell in the core, it uses pslibrary's PAW files with an added f projector. That projector was set by agreement with VASP, so a repeat in VASP isn't wholly independent.", "caveats": ["The barriers rest on the dipoles of the film's faces, which the potential and the assumed amount of hydrogen set, and the standard errors leave that out. The potential feels no long-range field, and nothing keeps a film unpolarised. So a stack's barriers are for the film's middle, between faces whose own can differ by 2 eV. An insulator that is grown on a sheet may meet it quite differently, and its screening of the sheet's gap isn't included.", "A stack has a gap if r²SCAN gives it over 0.3 eV at its one k-point. The others are averaged in, and the mean is unsound if they are the majority.", "The learned potential treated Pr as La. DFT has Pr with its 4f shell in the core, so the edges leave out any 4f levels.", "By our own rule, a cell is partly crystallised if its cations' strongest Bragg peak is over half a perfect crystal's. Glassy ones have 0.15 to 0.4 of it, and some lie between.", "The hybrid's gaps of these glasses can miss those of real films by about 2 eV either way. Silica's is 9.9 eV against a measured 8.9 (Afanas'ev and Stesmans, 2000).", "The quick quench leaves defects in some films, such as molecules of water, or silicon with under four anions."], "caution": "Some of these results are doubtful; see the notes after them.", "this_stack": {"electron_barrier_ev": 3.309, "hole_barrier_ev": 0.051, "r2scan_gap_at_one_k_point_ev": 1.103}, "mean_of_all_stacks": {"electron_barrier_ev": 3.419, "hole_barrier_ev": -0.062, "percent_with_a_gap": 100.0}, "partly_crystallised": false, "strongest_bragg_peak_of_the_cations": 0.368, "closest_pair_across_without_hydrogen": {"atoms": "S–O", "angstrom": 2.9}, "hydrogens_on_no_anion": 0, "oxygens_with_two_or_more_hydrogens": 0, "quench_ps": 15.0, "structure_from_learned_potential": {"lattice_angstrom": [[11.0, 0.0, 0.0], [-5.5, 9.526, 0.0], [0.0, 0.0, 24.176]], "sites_fractional": [["Mo", 0.1556, 0.6644, 0.0505], ["S", 0.8213, 0.3295, 0.9858], ["S", 0.8226, 0.3314, 0.1149], ["Mo", 0.3232, 0.9986, 0.0506], ["S", 0.9894, 0.6648, 0.9861], ["S", 0.9886, 0.6649, 0.114], ["Mo", 0.1568, 0.1646, 0.0508], ["S", 0.8216, 0.8312, 0.9866], ["S", 0.823, 0.8313, 0.1154], ["Mo", 0.3215, 0.4953, 0.0513], ["S", 0.9877, 0.1627, 0.9865], ["S", 0.9888, 0.1654, 0.1142], ["Mo", 0.4882, 0.8301, 0.053], ["S", 0.1563, 0.4976, 0.9863], ["S", 0.1545, 0.4967, 0.1143], ["Mo", 0.489, 0.3296, 0.0501], ["S", 0.1564, 0.9982, 0.9862], ["S", 0.156, 0.9981, 0.115], ["Mo", 0.657, 0.6634, 0.0513], ["S", 0.3223, 0.3309, 0.9863], ["S", 0.3242, 0.33, 0.115], ["Mo", 0.8218, 0.9963, 0.0515], ["S", 0.4885, 0.6634, 0.9886], ["S", 0.4893, 0.6614, 0.116], ["Mo", 0.6552, 0.1642, 0.0509], ["S", 0.3244, 0.8307, 0.9869], ["S", 0.3201, 0.8319, 0.1158], ["Mo", 0.8222, 0.4968, 0.0502], ["S", 0.4898, 0.1637, 0.9856], ["S", 0.4892, 0.1649, 0.115], ["Mo", 0.9891, 0.8316, 0.0504], ["S", 0.6558, 0.4972, 0.9867], ["S", 0.655, 0.4949, 0.1146], ["Mo", 0.9879, 0.3308, 0.05], ["S", 0.6543, 0.9944, 0.9882], ["S", 0.6564, 0.9988, 0.1163], ["O", 0.7165, 0.56, 0.4535], ["O", 0.9031, 0.4433, 0.5281], ["Y", 0.6739, 0.9216, 0.5514], ["O", 0.6924, 0.8354, 0.7977], ["Pr", 0.0308, 0.858, 0.3859], ["O", 0.2663, 0.5352, 0.3353], ["Y", 0.0357, 0.9883, 0.5482], ["O", 0.5782, 0.2584, 0.4903], ["O", 0.5471, 0.6796, 0.5549], ["O", 0.3135, 0.7699, 0.5278], ["Y", 0.7816, 0.4035, 0.4458], ["Y", 0.2845, 0.845, 0.2577], ["O", 0.6013, 0.911, 0.6412], ["O", 0.8419, 0.6849, 0.3329], ["Y", 0.7983, 0.8207, 0.2782], ["O", 0.1113, 0.6361, 0.2271], ["O", 0.2171, 0.9076, 0.6948], ["Y", 0.1481, 0.6134, 0.3852], ["Y", 0.8475, 0.0208, 0.437], ["Y", 0.6441, 0.8073, 0.71], ["Y", 0.3543, 0.5148, 0.2627], ["O", 0.1455, 0.5783, 0.7289], ["O", 0.5037, 0.1473, 0.6495], ["Y", 0.2841, 0.1192, 0.6504], ["O", 0.9363, 0.7479, 0.5718], ["Y", 0.8109, 0.2524, 0.3437], ["O", 0.9604, 0.0165, 0.239], ["Y", 0.8293, 0.7296, 0.8036], ["O", 0.6617, 0.656, 0.873], ["O", 0.3632, 0.7526, 0.4189], ["Y", 0.1918, 0.3162, 0.3773], ["O", 0.2625, 0.2416, 0.5784], ["Y", 0.55, 0.1067, 0.8213], ["Pr", 0.5423, 0.8302, 0.3532], ["Y", 0.1808, 0.1416, 0.2582], ["Y", 0.0773, 0.6763, 0.5315], ["Pr", 0.6259, 0.4679, 0.7014], ["O", 0.0815, 0.146, 0.4666], ["O", 0.8373, 0.2588, 0.6395], ["Pr", 0.6664, 0.2773, 0.5768], ["O", 0.9969, 0.2352, 0.3278], ["Y", 0.7227, 0.6416, 0.5344], ["Pr", 0.5994, 0.5146, 0.3668], ["O", 0.7283, 0.2367, 0.7701], ["Y", 0.9451, 0.2146, 0.2388], ["O", 0.7904, 0.7271, 0.7091], ["Pr", 0.3499, 0.221, 0.4901], ["Pr", 0.4072, 0.1374, 0.3421], ["Y", 0.241, 0.7993, 0.7674], ["Y", 0.914, 0.4738, 0.7702], ["Y", 0.0142, 0.3108, 0.508], ["O", 0.6081, 0.4627, 0.5986], ["O", 0.6208, 0.9233, 0.4571], ["O", 0.3087, 0.0482, 0.2488], ["Pr", 0.3659, 0.8833, 0.6142], ["O", 0.246, 0.9871, 0.5601], ["O", 0.9047, 0.1041, 0.5622], ["Y", 0.9642, 0.1477, 0.6506], ["O", 0.7199, 0.0355, 0.2843], ["O", 0.4909, 0.9514, 0.757], ["O", 0.0397, 0.9962, 0.6408], ["O", 0.971, 0.9797, 0.8225], ["Pr", 0.5587, 0.7992, 0.8681], ["O", 0.0209, 0.3271, 0.7984], ["O", 0.5742, 0.6638, 0.3011], ["O", 0.7273, 0.4995, 0.7869], ["O", 0.8149, 0.654, 0.2274], ["O", 0.1292, 0.6927, 0.62], ["Y", 0.6575, 0.1094, 0.6941], ["Y", 0.8608, 0.1054, 0.8049], ["O", 0.1381, 0.3526, 0.6728], ["O", 0.1482, 0.4499, 0.4428], ["O", 0.1626, 0.0897, 0.3467], ["O", 0.6747, 0.0405, 0.8616], ["O", 0.3748, 0.348, 0.31], ["O", 0.8291, 0.8685, 0.5033], ["Pr", 0.3661, 0.4617, 0.6182], ["O", 0.3214, 0.6613, 0.8283], ["O", 0.5545, 0.0307, 0.5512], ["O", 0.1718, 0.3276, 0.2255], ["O", 0.1262, 0.7594, 0.3238], ["O", 0.8021, 0.899, 0.3652], ["Y", 0.9928, 0.7674, 0.6626], ["O", 0.3939, 0.4152, 0.4331], ["O", 0.8413, 0.2237, 0.4388], ["Y", 0.9231, 0.5671, 0.2818], ["O", 0.0188, 0.7065, 0.7921], ["O", 0.4473, 0.9559, 0.3231], ["O", 0.3191, 0.0409, 0.4299], ["O", 0.6359, 0.3153, 0.367], ["Pr", 0.2408, 0.4439, 0.7578], ["O", 0.1786, 0.4736, 0.5639], ["O", 0.3729, 0.3129, 0.6974], ["O", 0.0664, 0.7171, 0.4453], ["O", 0.4667, 0.5956, 0.7026], ["O", 0.4198, 0.7489, 0.2381], ["O", 0.8199, 0.0482, 0.7187], ["O", 0.8497, 0.3431, 0.2611], ["O", 0.3189, 0.9619, 0.8406], ["O", 0.8753, 0.5187, 0.6843], ["Pr", 0.363, 0.6025, 0.4864], ["Y", 0.4339, 0.9527, 0.473], ["Y", 0.039, 0.4779, 0.6445], ["O", 0.9234, 0.4732, 0.3673], ["H", 0.4964, 0.7933, 0.2125], ["H", 0.8088, 0.642, 0.1881], ["H", 0.1116, 0.5843, 0.1952], ["H", 0.6404, 0.0326, 0.2661], ["H", 0.6452, 0.5783, 0.8962], ["H", 0.0687, 0.0136, 0.8295], ["H", 0.2488, 0.6173, 0.8559], ["H", 0.2595, 0.9477, 0.8719]]}, "structure_after_r2scan": {"lattice_angstrom": [[11.0, 0.0, 0.0], [-5.5, 9.526, 0.0], [0.0, 0.0, 24.176]], "sites_fractional": [["Mo", 0.1474, 0.6581, 0.0478], ["S", 0.8131, 0.3232, 0.9831], ["S", 0.8137, 0.3255, 0.1128], ["Mo", 0.3139, 0.9918, 0.0482], ["S", 0.981, 0.6588, 0.9827], ["S", 0.9803, 0.6578, 0.1109], ["Mo", 0.1468, 0.1583, 0.0488], ["S", 0.8151, 0.8276, 0.9841], ["S", 0.8138, 0.8244, 0.1133], ["Mo", 0.3136, 0.4902, 0.0483], ["S", 0.9796, 0.1571, 0.984], ["S", 0.9801, 0.1593, 0.1137], ["Mo", 0.4797, 0.8239, 0.0499], ["S", 0.1474, 0.4909, 0.9833], ["S", 0.1474, 0.4909, 0.1123], ["Mo", 0.4802, 0.3241, 0.0477], ["S", 0.1477, 0.9927, 0.9836], ["S", 0.1468, 0.9912, 0.1131], ["Mo", 0.6488, 0.6583, 0.0479], ["S", 0.3126, 0.3236, 0.9836], ["S", 0.3148, 0.3246, 0.1133], ["Mo", 0.814, 0.9916, 0.0494], ["S", 0.4806, 0.6582, 0.9844], ["S", 0.4821, 0.6561, 0.113], ["Mo", 0.6468, 0.1578, 0.0484], ["S", 0.3152, 0.825, 0.9839], ["S", 0.3119, 0.8248, 0.1135], ["Mo", 0.8137, 0.4909, 0.0473], ["S", 0.4809, 0.1575, 0.9832], ["S", 0.4803, 0.1582, 0.113], ["Mo", 0.9807, 0.8257, 0.0478], ["S", 0.6468, 0.4907, 0.9833], ["S", 0.6472, 0.4903, 0.1123], ["Mo", 0.98, 0.3245, 0.048], ["S", 0.6462, 0.9888, 0.9854], ["S", 0.6468, 0.9919, 0.1144], ["O", 0.7544, 0.6056, 0.4437], ["O", 0.9247, 0.4668, 0.5394], ["Y", 0.6824, 0.9396, 0.5465], ["O", 0.7125, 0.8546, 0.7954], ["Pr", 0.9682, 0.7973, 0.3879], ["O", 0.2292, 0.4974, 0.3345], ["Y", 0.037, 0.9973, 0.5465], ["O", 0.6172, 0.3464, 0.4976], ["O", 0.5569, 0.6895, 0.5498], ["O", 0.3323, 0.7798, 0.5313], ["Y", 0.8295, 0.4507, 0.4544], ["Y", 0.2594, 0.8169, 0.2572], ["O", 0.6054, 0.926, 0.6373], ["O", 0.804, 0.6396, 0.3262], ["Y", 0.7686, 0.7822, 0.2763], ["O", 0.0809, 0.6196, 0.2167], ["O", 0.24, 0.9267, 0.6938], ["Y", 0.1442, 0.6033, 0.3844], ["Y", 0.8618, 0.034, 0.426], ["Y", 0.6547, 0.8261, 0.7085], ["Y", 0.3294, 0.4778, 0.2668], ["O", 0.159, 0.591, 0.7264], ["O", 0.5146, 0.1648, 0.6507], ["Y", 0.301, 0.1465, 0.6639], ["O", 0.9377, 0.7643, 0.5729], ["Y", 0.7824, 0.2454, 0.3555], ["O", 0.926, 0.9839, 0.2414], ["Y", 0.8548, 0.7546, 0.8027], ["O", 0.6977, 0.6883, 0.8776], ["O", 0.3563, 0.7433, 0.4196], ["Y", 0.1819, 0.3031, 0.3864], ["O", 0.3101, 0.2543, 0.586], ["Y", 0.5614, 0.1142, 0.8186], ["Pr", 0.5421, 0.8196, 0.3579], ["Y", 0.1449, 0.0993, 0.2664], ["Y", 0.103, 0.723, 0.5336], ["Pr", 0.6422, 0.4944, 0.7065], ["O", 0.0853, 0.1621, 0.4689], ["O", 0.8552, 0.275, 0.6394], ["Pr", 0.6863, 0.3133, 0.5814], ["O", 0.962, 0.1923, 0.3463], ["Y", 0.7292, 0.6509, 0.5307], ["Pr", 0.5832, 0.4903, 0.3719], ["O", 0.7405, 0.2508, 0.7695], ["Y", 0.9179, 0.1817, 0.2555], ["O", 0.8047, 0.7463, 0.7101], ["Pr", 0.372, 0.2288, 0.4948], ["Pr", 0.3854, 0.111, 0.3407], ["Y", 0.2597, 0.8087, 0.7628], ["Y", 0.9314, 0.4905, 0.7686], ["Y", 0.0142, 0.3131, 0.512], ["O", 0.6266, 0.4921, 0.6064], ["O", 0.633, 0.9422, 0.4462], ["O", 0.2751, 0.016, 0.2451], ["Pr", 0.3836, 0.9145, 0.6124], ["O", 0.2277, 0.9677, 0.5409], ["O", 0.9092, 0.1076, 0.5657], ["Y", 0.9795, 0.162, 0.6516], ["O", 0.6963, 0.0214, 0.2955], ["O", 0.5126, 0.9596, 0.7554], ["O", 0.0629, 0.0163, 0.6417], ["O", 0.9869, 0.0016, 0.8258], ["Pr", 0.574, 0.8109, 0.8643], ["O", 0.0349, 0.3399, 0.7972], ["O", 0.5456, 0.6395, 0.3019], ["O", 0.7531, 0.5252, 0.7914], ["O", 0.8171, 0.647, 0.2198], ["O", 0.1452, 0.7138, 0.621], ["Y", 0.675, 0.1291, 0.6922], ["Y", 0.8729, 0.1218, 0.804], ["O", 0.1589, 0.3674, 0.6692], ["O", 0.1405, 0.446, 0.4442], ["O", 0.1302, 0.0379, 0.3529], ["O", 0.6867, 0.0535, 0.8623], ["O", 0.345, 0.3132, 0.3177], ["O", 0.8368, 0.8835, 0.4978], ["Pr", 0.3914, 0.4821, 0.6169], ["O", 0.3446, 0.666, 0.8248], ["O", 0.5661, 0.0594, 0.5447], ["O", 0.1413, 0.289, 0.233], ["O", 0.099, 0.7314, 0.322], ["O", 0.7887, 0.8667, 0.3642], ["Y", 0.0057, 0.784, 0.6632], ["O", 0.3921, 0.4171, 0.4389], ["O", 0.8407, 0.2387, 0.4478], ["Y", 0.906, 0.5427, 0.2797], ["O", 0.0412, 0.7296, 0.7871], ["O", 0.4267, 0.9261, 0.3179], ["O", 0.3635, 0.0694, 0.4318], ["O", 0.6116, 0.2975, 0.3636], ["Pr", 0.2578, 0.4549, 0.7539], ["O", 0.1985, 0.4741, 0.5633], ["O", 0.3847, 0.3278, 0.7161], ["O", 0.0412, 0.6765, 0.4477], ["O", 0.485, 0.6103, 0.7016], ["O", 0.3641, 0.6899, 0.2259], ["O", 0.8305, 0.062, 0.7174], ["O", 0.8349, 0.3197, 0.268], ["O", 0.337, 0.9623, 0.8402], ["O", 0.8859, 0.5317, 0.6839], ["Pr", 0.3552, 0.5959, 0.4891], ["Y", 0.4384, 0.9474, 0.4704], ["Y", 0.0541, 0.495, 0.6404], ["O", 0.9135, 0.4655, 0.368], ["H", 0.4639, 0.7462, 0.2207], ["H", 0.8707, 0.6814, 0.1863], ["H", 0.1121, 0.559, 0.2019], ["H", 0.6112, 0.0179, 0.282], ["H", 0.6671, 0.5937, 0.8895], ["H", 0.0847, 0.0447, 0.8352], ["H", 0.2683, 0.6216, 0.851], ["H", 0.2649, 0.9457, 0.8665]]}, "definitions": "The barrier for holes is the channel's valence edge less the insulator's, and that for electrons is the insulator's conduction edge less the channel's. By our own rule, the glass's valence edge passes over one filled level for every 20 anions, which in oxides usually puts it 0.2 to 0.7 eV under the highest, and with nitrogen can put it further. Its conduction edge passes over up to as many empty levels that are spread over fewer than ten atoms.", "notes_on_the_results": {"caveats": ["Half or more of this design's stacks partly crystallised, so its mean barriers aren't those of a wholly amorphous insulator."]}, "run_times": ["r²SCAN and HSE06 on the channel in our DFT code, 2 runs (3 to 12 atoms): 8 to 30 s each on 16 vCPUs (AMD EPYC, Intel Xeon).", "melt, quench and vibrations of the glass with PET-MAD, 6 runs (100 atoms): 1,886 to 2,289 s each on 4 vCPUs (AMD EPYC).", "r²SCAN relaxation of the glass in our DFT code, 6 runs (100 atoms): 121 to 597 s each on 16 vCPUs (AMD EPYC, Intel Xeon).", "levels of the glass in our DFT code, once with HSE06 and twice with dielectric-dependent PBE0, 6 runs (100 atoms): 239 to 420 s each on 16 vCPUs (AMD EPYC, Intel Xeon).", "melt and quench of the film with PET-MAD, 16 runs (112 atoms): 1,310 to 2,266 s each on 4 vCPUs (AMD EPYC).", "relaxation of the sheet on the film with PET-MAD and D3, 16 runs (148 atoms): 244 to 1,147 s each on 4 vCPUs (AMD EPYC, Intel Xeon).", "r²SCAN+rVV10 relaxation of the stack in our DFT code, 16 runs (148 atoms): 97 to 391 s each on 16 vCPUs (AMD EPYC, Intel Xeon)."]}